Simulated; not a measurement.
{"formula": "Rb2LaScS4", "space_group": "P2/m", "property": "effective masses", "method": {"name": "r²SCAN+rVV10 without spin–orbit coupling or phonons, as the bare bands' conductivity masses, averaged over each edge's carriers at 300 K", "program": "The DFT code and BoltzTraP2 26.3.1", "known_error": "In our tests against HSE06 with spin–orbit coupling, r²SCAN's mean masses were 8% off for the electrons of 12 semiconductors and 13% off for the holes of nine, which were mostly too light."}, "notes": ["A carrier's mass is the harmonic mean over directions.", "The distance to the next band is the least at one k-point, among the states within 0.1 eV of the edge.", "Coordinates of k are in the reciprocal axes of the conventional cell.", "The remaining notes are on the crystal's structure and ground state.", "The gap in r²SCAN+rVV10 is typically 20 to 30% too narrow, by our tests."], "values": {"electron_mass_mₑ": 0.77, "electron_masses_by_direction_mₑ": {"along b": 0.6, "normal to the bc plane": 0.77, "along c": 1.1}, "electron_density_of_states_mass_mₑ": 1.3, "effective_density_of_conduction_states_at_300_K_per_cm3": 3.6e+19, "conduction_bottom_at": "zone-boundary point k = (0.5, 0.5, −0.5)", "distance_to_the_next_conduction_band_eV": 0.09, "hole_mass_mₑ": 0.97, "hole_masses_by_direction_mₑ": {"at 5° from a": 0.5, "along b": 1.1, "at 5° from the normal to the ab plane": 4.3}, "hole_density_of_states_mass_mₑ": 1.2, "effective_density_of_valence_states_at_300_K_per_cm3": 3.4e+19, "valence_top_at": "Γ", "distance_to_the_next_valence_band_eV": 0.01}, "structure": {"cell": {"a": 7.057, "b": 4.069, "c": 7.941, "beta": 107.07}, "sites": [["Rb", "1a", 0, 0, 0], ["Rb", "1e", 0.5, 0.5, 0], ["La", "1f", 0, 0.5, 0.5], ["Sc", "1g", 0.5, 0, 0.5], ["S", "2m", 0.2566, 0, 0.696], ["S", "2n", 0.2909, 0.5, 0.3122]], "relaxed_in": "r²SCAN+rVV10", "starting_structure": "a calculated one from the Alexandria database"}, "ground_state": {"method": "r²SCAN+rVV10", "program": "dft", "energy_above_hull_meV_per_atom": 43, "magnetic_order": "none"}, "notes_on_the_results": {"notes": ["The conduction band comes within 0.02 eV of its bottom at Γ too."]}, "run_times": {"this_property": ["r²SCAN+rVV10 single point with band energies, 5 runs (8 atoms, 48 k-points): from 7 s (bands at 74 k-points) to 11 s (bands at 286 k-points) on 16 vCPUs, summing to 43 s.", "r²SCAN+rVV10 single point with band energies (8 atoms, 48 k-points, bands at 39 k-points): 15 s on 4 vCPUs (Intel Xeon).", "BoltzTraP2, band interpolation and Boltzmann transport (8 atoms, 5 bands, 627 irreducible k-points): 27 s on 4 vCPUs (AMD EPYC).", "Together these used 14 vCPU-minutes."]}}